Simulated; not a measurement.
{"formula": "MoTe3SeBr", "space_group": "P-1", "property": "electric field gradients and quadrupole couplings", "method": {"name": "r²SCAN+rVV10", "program": "dft", "known_error": "In our tests on 74 crystals, 83 quadrupole couplings of various elements lay typically 10% from the measured ones, and within 25% four times in five, though small ones can be far off."}, "notes": ["The gradients are for atoms at rest. Vzz is the tensor's principal value of largest size. A coupling is the size of eQVzz/h, for the isotope's tabulated quadrupole moment Q (Stone, IAEA, INDC(NDS)-0833, 2021). A site's number counts its element's sites in the structure's order.", "Spin–orbit coupling is left out, which can move the gradients at and beside Te. In our tests it moved some heavy elements' by next to nothing, and Bi's in Bi₂Se₃ by over half.", "The remaining notes are on the crystal's structure and ground state.", "Without spin–orbit coupling, a narrow gap in r²SCAN+rVV10 of a compound of Sb, Te, Hg or Tl can be too wide as well as too narrow."], "caution": "The crystal's structure or ground state is in some doubt; see the notes after the results.", "structure": {"cell": {"a": 6.711, "b": 7.896, "c": 7.706, "alpha": 111.71, "beta": 102.75, "gamma": 101.61}, "sites": [["Mo", "2i", 0.216, 0.0005, 0.4994], ["Te", "2i", 0.1221, 0.3288, 0.6766], ["Te", "2i", 0.3885, 0.8682, 0.1809], ["Te", "2i", 0.4587, 0.7603, 0.5666], ["Se", "2i", 0.0279, 0.8865, 0.7105], ["Br", "2i", 0.2489, 0.4034, 0.0825]], "relaxed_in": "r²SCAN+rVV10", "starting_structure": "a calculated one from the Open Quantum Materials Database"}, "values": {"sites": {"Mo": {"Vzz_1e21_V_per_m2": 1.18, "asymmetry": 0.77, "isotope": "95Mo", "quadrupole_coupling_size_MHz": 0.626, "highest_NQR_line_MHz": 0.172}, "Te1": {"Vzz_1e21_V_per_m2": 71.6, "asymmetry": 0.04}, "Te2": {"Vzz_1e21_V_per_m2": 41.4, "asymmetry": 0.12}, "Te3": {"Vzz_1e21_V_per_m2": 35.3, "asymmetry": 0.21}, "Se": {"Vzz_1e21_V_per_m2": 11.7, "asymmetry": 0.26}, "Br": {"Vzz_1e21_V_per_m2": 25.5, "asymmetry": 0.42, "Vzz_axis": "towards a neighbouring Te", "isotope": "79Br", "quadrupole_coupling_size_MHz": 190, "highest_NQR_line_MHz": 97.9}}}, "ground_state": {"method": "r²SCAN+rVV10", "program": "dft", "energy_above_hull_meV_per_atom": 30, "magnetic_order": "none"}, "notes_on_the_results": {"notes": ["By Löwdin's projections, Br's p orbital along the axis of Vzz holds 1.65 electrons, and the two across it 1.91 each on average. These counts move charge from anions to cations, so they compare only between sites with like neighbours, and to about 0.03 electron. In our tests such counts followed large changes of a gradient, but not always those of about 10%.", "The remaining notes are on the crystal's structure and ground state.", "The crystal's relaxation moved far from the starting structure."]}, "run_times": {"this_property": ["r²SCAN+rVV10 single point with electric field gradients (12 atoms, 112 k-points): 45 s on 16 vCPUs (Intel Xeon).", "r²SCAN+rVV10 single point (12 atoms, 112 k-points): 29 s on 16 vCPUs (Intel Xeon).", "Together these used 20 vCPU-minutes."]}}